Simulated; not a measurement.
{"formula": "Ag2Bi2NpS6", "space_group": "C2/m", "property": "magnetic ground state among collinear orders", "method": {"name": "r²SCAN+rVV10", "program": "dft", "known_error": "On compounds of Ce, Yb and the actinides in our tests, it told rightly whether a magnet has a net moment or is an antiferromagnet in 29 of 41, and gave moments to 30 of 43 that have no magnetic order."}, "notes": ["The moments are spins alone, and a site's is that within a sphere whose radius is about 0.4 of its atom's shortest bond.", "A label such as S1 counts that element's sites, in the structure's order.", "The values with spin–orbit coupling rest on a further run, with no atom moved and the spins started along c. All the others leave it out. A small change in an actinide's spin doesn't show that the coupling matters little.", "A partly filled 5f shell has several states in r²SCAN, and a calculation can end in one that is up to 0.1 eV per atom above the lowest, with another gap and another ranking of the magnetic orders.", "The moments on neptunium are the spins alone, without the orbital moment, which opposes the spin and is usually as large or larger. The real moments on neptunium, and their order, may be quite different, or they may vanish.", "r²SCAN puts the filled 5f levels of neptunium too high and the empty ones too low, so the real gap may be much wider than r²SCAN's."], "caution": "Some of these results are doubtful; see the notes after them.", "values": {"magnetic_order": "antiferromagnetic", "kind_of_order_is_decided_in_this_method": false, "net_moment_μB_per_formula_unit": 0.0, "site_moments_μB": {"Np": [2.97, -2.97], "S1": [0.04, -0.04], "S2": [0.03, -0.03]}, "with_spin_orbit": {"sizes_of_spin_moments_μB": {"Np": 2.81}}, "without_it_on_the_same_k_points": {"sizes_of_spin_moments_μB": {"Np": 2.97}}, "list_of_orders": null}, "structure": {"cell": {"a": 7.032, "b": 12.064, "c": 6.475, "beta": 109.94}, "sites": [["Ag", "4g", 0, 0.1595, 0], ["Bi", "4h", 0, 0.3319, 0.5], ["Np", "2c", 0, 0, 0.5], ["S", "4i", 0.2387, 0, 0.252], ["S", "8j", 0.2389, 0.1644, 0.7494]], "relaxed_in": "r²SCAN+rVV10", "starting_structure": "a calculated one from the Alexandria database"}, "ground_state": {"method": "r²SCAN+rVV10", "program": "dft", "energy_above_hull_meV_per_atom": 22}, "notes_on_the_results": {"notes": ["The crystal's relaxation moved far from the starting structure.", "The magnetic order is undecided, since the states that were compared may fill their orbitals differently. The values are for the one that ends lowest. Spins are parallel out to 6.48 Å, and opposed in half of the Np–Np pairs at 6.98 Å and in all at 7.03 Å. The spins form alternating (110) layers, 5.8 Å apart. With its spins parallel, the net moment is 3.00 μB per formula unit, which counts the spin outside the spheres too.", "This is the lowest state found from 11 collinear starts. With the two compared states relaxed and with the full k-points, this state lies 1.4 meV per Np below parallel spins.", "The rougher runs and the final ones disagree, so the differences from parallel spins in the rougher runs aren't couplings of the spins, and the order is in doubt.", "Two rougher runs on one structure, from the same starting spins, ended 53 meV per atom apart, probably in different states of the electrons, so the differences between the crystal's magnetic orders are in doubt."]}}